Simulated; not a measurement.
{"formula": "Ca2NiIr3", "space_group": "R-3m", "property": "plasma frequency and Fermi velocity", "method": {"name": "r²SCAN", "program": "The DFT code and BoltzTraP2 26.3.1", "known_error": "In our tests on 28 metals, its plasma frequencies missed the measured ones by 13% in the median and were mostly too high, most of all in the magnets Fe and FeSn, at 1.7 and 2.6 times the measured."}, "notes": ["BoltzTraP2 interpolated the bands from 580 irreducible k-points. The sums over the Fermi surface are at 300 K, without spin–orbit coupling. The plasma frequency is Drude's, unscreened. All electrons are taken to have one mean free path λ, which isn't calculated. Correlations that make electrons heavier are left out.", "These are the figures of the magnetic order that is given, and can change much with that order."], "caution": "The crystal's structure or ground state is in some doubt; see the notes after the results.", "structure": {"cell": {"a": 5.291, "c": 12.656}, "sites": [["Ca", "6c", 0, 0, 0.3759], ["Ni", "3a", 0, 0, 0], ["Ir", "9d", 0.5, 0, 0.5]], "relaxed_in": "r²SCAN", "starting_structure": "a calculated one from the Alexandria database"}, "values": {"plasma_frequency_eV": 3.9, "rms_fermi_velocity_1e5_m_per_s": 4.26, "resistivity_times_mean_free_path_1e-16_ohm_m2": 15.6, "lowest_plasma_frequency_eV": 2.86, "highest_plasma_frequency_eV": 4.33, "resistivity_times_mean_free_path_along_best_axis_1e-16_ohm_m2": 13.0, "resistivity_times_mean_free_path_along_worst_axis_1e-16_ohm_m2": 26.0, "spin_polarisation_of_current_percent": 10}, "ground_state": {"method": "r²SCAN", "program": "dft", "energy_above_hull_meV_per_atom": 4, "magnetic_order": "ferromagnetic"}, "notes_on_the_results": {"notes": ["The plasma frequency is 4.33 eV in the ab plane and 2.86 along c, with a root mean square of 3.90.", "The resistivity times λ is 13.0 × 10⁻¹⁶ Ω m² in the ab plane and 26.0 along c, with a harmonic mean of 15.6.", "The mean plasma frequency is 2.89 eV for the majority spin and 2.62 eV for the minority spin, which add in squares. In these sums the two spins have 0.28 and 0.26 states per eV and atom, with root-mean-square velocities of 4.40 and 4.12 × 10⁵ m/s. With one relaxation time, the current's spin polarisation is 10%, in favour of the majority spin.", "The remaining notes are on the crystal's structure and ground state.", "DFT often gives a metal weak moments that the real one lacks, so this one's may not be real.", "Spin–orbit coupling takes the ground state's density of states at the Fermi level from 0.56 to 0.71 per eV per atom.", "Spin–orbit coupling takes the ground state's largest spin moment from 0.24 to 0.09 μB."]}, "run_times": {"this_property": ["r²SCAN single point with band energies, 5 runs (6 atoms, 1,024 k-points, spin-polarised): from 14 s (bands at 85 k-points) to 29 s (bands at 580 k-points) on 16 vCPUs (AMD EPYC), summing to 1.8 min.", "BoltzTraP2, band interpolation and Boltzmann transport, 3 runs (6 atoms): from 8 s (16 bands, 85 irreducible k-points) to 17 s (17 bands, 580 irreducible k-points) on 4 vCPUs, summing to 36 s.", "Together these used 31 vCPU-minutes."]}}